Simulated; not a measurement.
{"formula": "BiMnO3", "space_group": "C2/c", "property": "the optical frequencies, with the atoms that move in each", "method": {"name": "lattice dynamics at Γ, starting from the crystal as relaxed in vdW-DF2", "program": "VASP 6.6.1", "run_in": "vdW-DF2", "as_run": ["VASP calculated the vibrations at Γ from displacements in vdW-DF2, for the relaxed crystal, in its magnetic order."], "in_general": "The harmonic frequencies at the zone centre of the primitive cell are calculated in the ground state's own method and magnetic order, for a metal or an insulator. They leave out the longitudinal shift, anharmonicity and the rest of the zone, so they can't show that a crystal is stable. Against 15 or more crystals' measurements, r²SCAN's and HSE06's highest frequency was typically 2 or 3% off, more if soft. Our DFT code gives the force constants, or VASP the forces on displaced atoms, from which our own scripts take them. The scripts impose the crystal's symmetry and the acoustic sum rule, and find the modes.", "caveats": ["The ground state's runs didn't search the filling of the open d or f shell, so a state of lower energy, perhaps with a gap, may have been missed."]}, "notes": ["VASP calculated the vibrations at Γ from displacements in vdW-DF2, for the relaxed crystal, in its magnetic order."], "values": {"lowest_optical_vibration_at_Γ_in_cm⁻¹": 33, "highest_vibration_at_Γ_without_the_longitudinal_shift_in_cm⁻¹": 492}, "structure": {"cell": {"a": 9.846, "b": 5.748, "c": 10.1, "beta": 110.54}, "sites": [["Bi", "8f", 0.1357, 0.216, 0.6267], ["Mn", "4c", 0.25, 0.25, 0], ["Mn", "4e", 0, 0.2219, 0.25], ["O", "8f", 0.0956, 0.1819, 0.08], ["O", "8f", 0.146, 0.4415, 0.3676], ["O", "8f", 0.148, 0.0409, 0.8371]], "relaxed_in": "vdW-DF2", "starting_structure": "a calculated one from the Materials Project"}, "notes_on_the_results": {"notes": ["Optical vibrations at Γ in cm⁻¹, each with the element that has the largest share of its kinetic energy: 33 (69% Bi), 63 (72% Bi), 65 (83% Bi), 66 (93% Bi), 72 (56% O), 79 (59% Bi), 80 (92% Bi), 87 (93% Bi), 89 (55% O), 89 (95% Bi), 97 (93% Bi), 110 (62% O), 129 (36% Mn), 144 (51% O), 171 (59% Mn), 175 (56% Mn), 186 (60% Mn), 187 (95% O), 201 (58% Mn), 201 (55% Mn), 207 (73% O), 208 (49% O), 219 (88% O), 222 (64% O), 236 (53% Mn), 241 (56% O), 245 (73% O), 270 (66% O), 270 (93% O), 282 (55% Mn), 288 (65% O), 296 (66% O), 306 (97% O), 306 (74% O), 312 (66% O), 313 (99% O), 326 (51% O), 327 (68% O), 329 (68% O), 338 (98% O), 355 (92% O), 360 (85% O), 360 (99% O), 378 (72% O), 383 (71% O), 390 (96% O), 401 (100% O), 403 (81% O), 417 (91% O), 426 (91% O), 450 (100% O), 460 (96% O), 463 (99% O), 471 (90% O), 473 (88% O), 473 (92% O), 492 (94% O).", "Each element's frequency in cm⁻¹, if one of its atoms moved in every primitive cell, all in step, with the other atoms held, as a root mean square over sites and directions: Bi 103, Mn 257 and O 334. The root mean square of all the frequencies at Γ, with the three acoustic ones as zero, is 287 cm⁻¹."]}, "run_times": {"this_calculation": ["VASP, vdW-DF2 forces in one displaced cell for Γ phonons, 30 runs (20 atoms, 375 k-points, spin-polarised): 52 min to 2.6 h each on 16 vCPUs, summing to 43 h."]}}